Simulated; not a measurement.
{"step": "AlHCl2* → AlHCl* + Cl*", "face": "Al₃Ti(110)", "about": "Part of a network of reactions for the thermal atomic layer deposition of Al3Ti on itself. The slab was cut from the crystal at rev-vdW-DF2's lattice (a = 3.833, c = 8.610 Å), and is 8.1 Å thick, with its lowest 57% of atoms held and Al outermost. In rev-vdW-DF2 it had the lowest surface energy of 23 endings of 9 low-index faces that aren't polar, each in its smallest cell, at chemical potentials midway between those of the film's equilibria with its two neighbouring solids. In rev-vdW-DF2's tests of this slab with Cl, CO and an adatom, a finer k-mesh than the energies' moved an energy of adsorption by up to 0.03 eV (1.9%), a wider cell (where the site was the same) by 0.007 eV (0.5%), and more held layers by 0.07 eV (4.5%), where the percentages are of those energies' mean size.", "method": "Plane-wave PAW DFT in our DFT code. rev-vdW-DF2 made the structures and vibrations, from starts that learned potentials proposed, and r²SCAN+rVV10, optB88-vdW and RPBE are single points on those structures. optB88-vdW is close kin to rev-vdW-DF2, so their agreement shows little, and RPBE has no dispersion, so it binds large fragments too weakly. A star marks what is adsorbed. Each fragment is alone in its cell on a clean face, where a film that grows is crowded and rough. Energies are electronic, with no zero-point energy unless they say so. The slab is Al66Ti18, with its lowest 48 atoms held, in a cell of 1.40 nm² by 25 Å, with a dipole correction. Its k-mesh is 2×2 shifted for structures and 3×3 shifted for energies, which are extrapolated from a Gaussian smearing of 0.2 eV. Each energy had a search for lower electronic states. rev-vdW-DF2's also tested for a magnet, and the other methods have spin only where it found one. Wavenumbers are with the slab held still, so by the reduced mass the stretch of a bond to one of its atoms is too low, by up to about half where that atom is much the lighter. Reactants and products are each at their lowest found, and apart, from runs that aren't among those timed here. Free molecules and solids were relaxed in rev-vdW-DF2 too, in cells and meshes of their own, and each method has one cutoff for them and the slab. Atoms count as bonded within 1.22 times the sum of their covalent radii plus 0.1 Å, and hollows of different stacking aren't told apart.", "search": "The learned potential PET-MAD began 18 scans and 40 guesses with the bonds half made, and refined the lowest, which it also tried at 24 other places. Another learned potential climbed from 32 copies of the lowest tops. DFT tried 3 of the lowest paths, and a lower one may exist. Moves between sites and conformers are taken to be faster than the step. One calculator jumped between all these structures, which is the likely cause of any warning on its trajectory's energy.", "known_errors": ["Against 15 barriers of small molecules on Ru, Rh, Ir and NiAl, derived from measurements (three are those of functionals that match molecular beams, one of them RPBE), the mean absolute error was 0.41 eV (46% of the mean size) in rev-vdW-DF2, 0.50 (55%) in r²SCAN+rVV10, 0.35 (39%) in optB88-vdW and 0.16 (18%) in RPBE. On average rev-vdW-DF2 put the 7 from the gas 0.56 eV (77%) too low, the 5 splittings on the surface 0.29 eV (31%) too low and the 3 recombinations 0.28 eV (22%) too high. In rev-vdW-DF2, 29 differences between them of over 0.2 eV (0.87 on average) were 58% off, and 86% had the right sign. So rev-vdW-DF2 missed our pass mark (0.2 eV and 25%, with differences under 50% off and 85% right in sign). RPBE met it. Trends between faces are barely tested. No measured case had a halogen, a precursor or a large ligand, or was on Mo or a silicide.", "In all 26 whole reactions that were checked against tabulated enthalpies (of metal halides, carbonyls and RuO₄), all four methods put the way from the gaseous precursor to the film too far uphill, by a mean 1.6 to 1.9 eV a molecule (47% to 57% of the mean size). Their spread doesn't show this error, and how it's shared among the steps is unknown.", "A random 162 steps were searched again on PET-MAD alone, about three times as hard and from another seed. In rev-vdW-DF2 its top was over 0.1 eV lower (about 14% of a typical barrier) in 24, and that much higher in 11. Only 10 of the lower ones were converged saddles that lead to the products, and those were at most 0.5 eV lower.", "As a test of the program alone, VASP made r²SCAN+rVV10 single points on the same structures for 1099 steps of smaller fragments without spin. Its barriers differed from our DFT code's by a mean 0.004 eV (0.6% of their mean size), and by at most 0.03."], "outcome": "The top is a saddle that was converged on DFT's forces, with a negative curvature along its mode. DFT relaxations from its two sides gave the structures before and after it. Those could stop at 0.05 eV/Å, so either may be a shelf and no true minimum.", "top_above_the_reactants_eV": {"rev-vdW-DF2": 0.33, "r²SCAN+rVV10": 0.37, "optB88-vdW": 0.33, "RPBE": 0.3, "range": "0.07 eV, 21% of their mean size (0.04 eV without RPBE)"}, "top_above_the_free_molecule_eV": {"rev-vdW-DF2": -1.62, "r²SCAN+rVV10": -1.75, "optB88-vdW": -1.58, "RPBE": -0.97, "range": "0.78 eV, 53% of their mean size (0.17 eV without RPBE)", "signs": "agree"}, "reaction_energy_eV": {"rev-vdW-DF2": 0.32, "r²SCAN+rVV10": 0.33, "optB88-vdW": 0.31, "RPBE": 0.21, "range": "0.12 eV, 41% of their mean size (0.02 eV without RPBE)", "signs": "agree"}, "rates": {"about": "By transition-state theory, at kT/h over the highest in free energy of the top and the two sides, with no tunnelling, diffusion or count of equivalent paths. Where two fragments meet, a constant is per site, and is to be multiplied by both coverages. The adsorbate's atoms vibrate harmonically on a rigid slab, with imaginary modes and those under 50 cm⁻¹ raised to that, which understates the entropy of what is loosely bound.", "°C": [200, 300, 400], "forward": {"rev-vdW-DF2_zero_point_change_to_the_top_eV": -0.02, "rev-vdW-DF2_prefactor_over_the_top_at_300_°C_per_s": "5.5e+12", "log10_rate_constant_per_s": {"rev-vdW-DF2": [9.4, 10.0, 10.4], "r²SCAN+rVV10": [9.0, 9.7, 10.2], "optB88-vdW": [9.4, 10.0, 10.5], "RPBE": [9.8, 10.3, 10.7], "range": [0.8, 0.6, 0.5], "range_without_RPBE": [0.4, 0.3, 0.3]}}, "backward": {"rev-vdW-DF2_zero_point_change_to_the_top_eV": 0.0, "rev-vdW-DF2_prefactor_over_the_top_at_300_°C_per_s": "2.1e+12", "log10_rate_constant_per_s": {"rev-vdW-DF2": [12.1, 12.2, 12.2], "r²SCAN+rVV10": [11.9, 12.0, 12.1], "optB88-vdW": [12.1, 12.2, 12.2], "RPBE": [11.5, 11.6, 11.7], "range": [0.6, 0.6, 0.5], "range_without_RPBE": [0.2, 0.2, 0.1]}}, "from_the_gas": {"about": "Of an ideal gas that is trapped at every collision, and then either leaves or takes this step, on 15 sites a nm².", "collisions_per_site_and_s_at_10_Pa": [8100.0, 7400.0, 6800.0], "log10_chance_per_collision": {"rev-vdW-DF2": [0.0, 0.0, 0.0], "r²SCAN+rVV10": [0.0, 0.0, 0.0], "optB88-vdW": [0.0, 0.0, 0.0], "RPBE": [0.0, 0.0, 0.0], "range": [0.0, 0.0, 0.0], "range_without_RPBE": [0.0, 0.0, 0.0]}}}, "in_rev-vdW-DF2": {"apart": {"AlHCl2*": "Al to 4 Al and 1 Ti; Cl to 1 Al (×2); H to 1 Al", "AlHCl*": "Al to 4 Al and 1 Ti; H to 1 Al", "Cl*": "Cl to 2 Al"}, "along_the_path": {"before": {"eV_against_the_top_on_the_structures_mesh": -0.33, "parting_Al1–Cl2_Å": 2.25, "bonded": "Al to 4 Al and 1 Ti; Cl to 1 Al (×2); H to 1 Al"}, "top": {"eV_against_the_top_on_the_structures_mesh": 0.0, "parting_Al1–Cl2_Å": 2.99, "bonded": "Al to 4 Al and 1 Ti; Cl to 2 Al; H to 1 Al"}, "after": {"eV_against_the_top_on_the_structures_mesh": -0.04, "parting_Al1–Cl2_Å": 3.49, "bonded": "Al to 4 Al and 1 Ti; Cl to 2 Al; H to 1 Al"}}, "at_the_top": {"bonds_to_the_slab_Å": {"Al1–Ti(s)": [2.63], "Al1–Al(s)": [2.64, 2.89, 2.9, 3.15], "Cl2–Al(s)": [2.34, 2.72], "H4–Al(s)": [1.76]}, "own_bonds_Å": {"Al1–Cl3": 2.14, "Al1–H4": 1.8}, "bader_charge_e": -1.43, "bader_charges_e": {"Al1": 1.07, "Cl2": -0.84, "Cl3": -0.81, "H4": -0.85}, "work_function_eV": {"clean": 4.3, "with_it": 4.82}, "d_band_centre_of_the_bonded_atoms_when_clean_eV": 1.23, "largest_move_of_a_slab_atom_Å": 0.15, "wavenumbers_cm-1": "79i 54 59 70 120 176 227 229 497 514 1078 1270", "structure_Å": "Al1 0.00 0.00 1.31; Cl2 -2.13 -1.95 2.10; Cl3 1.03 -0.32 3.15; H4 -1.13 1.33 1.73; Ti(s) 0.27 -0.19 -1.30; Al(s) 1.62 1.98 -0.05; Al(s) -1.10 -2.35 0.03; Al(s) -1.18 2.04 0.12; Al(s) 1.64 -2.33 -0.03; Al(s) -3.84 -2.31 0.02"}}, "notes": ["No barrier was sought between the gas and its adsorbed state."], "run_times": ["a search for a fragment's poses with the learned potential PET-MAD (88 atoms): 349 s on 16 vCPUs (AMD EPYC).", "a search for a step's saddles with the learned potential PET-MAD (88 atoms): 326 s on 16 vCPUs (AMD EPYC).", "rev-vdW-DF2 search for a saddle and its ends in our DFT code, with the learned potential PET-MAD choosing the steps (88 atoms): 2,409 s on 16 vCPUs (Intel Xeon).", "rev-vdW-DF2 relaxation of a slab in our DFT code (84 atoms): 22 s on 16 vCPUs (AMD EPYC).", "rev-vdW-DF2 single point on a slab in our DFT code, with a search for lower electronic states, 3 runs (84 to 88 atoms): 16 to 375 s each on 16 vCPUs (AMD EPYC, Intel Xeon).", "r²SCAN+rVV10 single point on a slab in our DFT code, with a search for lower electronic states, 2 runs (84 to 88 atoms): 87 to 130 s each on 16 vCPUs (AMD EPYC, Intel Xeon).", "optB88-vdW single point on a slab in our DFT code, with a search for lower electronic states, 2 runs (84 to 88 atoms): 23 to 31 s each on 16 vCPUs (AMD EPYC).", "RPBE single point on a slab in our DFT code, with a search for lower electronic states, 2 runs (84 to 88 atoms): 21 to 30 s each on 16 vCPUs (AMD EPYC).", "searches for saddles and their ends with a learned potential, and not DFT (88 atoms): 6 s on one shared H100.", "rev-vdW-DF2 force constants of an adsorbate by finite differences in our DFT code (88 atoms): 261 s on 16 vCPUs (AMD EPYC)."]}